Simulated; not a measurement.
{"formula": "K3H2I", "space_group": "P-3m1", "property": "spin–orbit splittings at the band edges", "method": {"name": "r²SCAN with spin–orbit coupling", "program": "dft", "known_error": "In our tests on 11 semiconductors with no atom heavier than tellurium, r²SCAN's split-off energies were typically 5% under the measured ones (in Carrier and Wei, arXiv:cond-mat/0403409), while its gaps are usually too narrow, and its spin splittings have had only one test against measurement (Sakano et al., arXiv:1205.3005)."}, "notes": ["The bands, and so the gap, were made self-consistent with spin–orbit coupling, with no atom moved.", "The crystal has an inversion, which with time reversal keeps every level twofold, so no band's spins are split.", "The remaining notes are on the crystal's structure and ground state.", "The gap in r²SCAN+rVV10 is typically 20 to 30% too narrow, by our tests.", "With spin–orbit coupling a gap in r²SCAN+rVV10 is usually too narrow, so it needn't be nearer the real one than the gap without."], "values": {"r²SCAN_gap_without_the_coupling_eV": 4.01, "r²SCAN_gap_with_the_coupling_eV": 3.7, "valence_top_at": "Γ", "conduction_bottom_at": "M", "valence_spin_splitting_meV": 0, "valence_spin_splitting_coefficient_α_eV_Å": 0, "conduction_spin_splitting_meV": 0, "conduction_spin_splitting_coefficient_α_eV_Å": 0}, "structure": {"cell": {"a": 4.348, "c": 10.695}, "sites": [["K", "1a", 0, 0, 0], ["K", "2d", "1/3", "2/3", 0.2851], ["H", "2d", "1/3", "2/3", 0.858], ["I", "1b", 0, 0, 0.5]], "relaxed_in": "r²SCAN+rVV10", "starting_structure": "a calculated one from the Open Quantum Materials Database"}, "ground_state": {"method": "r²SCAN+rVV10", "program": "dft", "energy_above_hull_meV_per_atom": 55, "magnetic_order": "none"}, "notes_on_the_results": {"notes": ["Without the coupling, the valence edge at Γ has three levels within 15 meV. With it, the second pair of levels there lies 229 meV lower than the first, and the third 707 meV lower. The closest fit to one threefold level has a split-off energy of 592 meV. That doesn't count as a value, since the fit misses one of the levels by 110 meV.", "Without the coupling, the conduction edge isn't a threefold level that lies clear of the other bands, so it gets no split-off energy."]}, "run_times": {"this_property": ["r²SCAN single point, 2 runs (6 atoms): 5 s (81 k-points) and 9 s (243 k-points) on 4 vCPUs (Intel Xeon).", "r²SCAN single point with band energies, 2 runs (6 atoms, 81 k-points): 6 s (bands at 11 k-points) and 10 s (bands at 58 k-points) on 4 vCPUs (Intel Xeon).", "r²SCAN+SOC single point with band energies (6 atoms, 81 k-points, with a search for the band edges over many further k-points): 8 s on 16 vCPUs (Intel Xeon).", "Together these used 4.1 vCPU-minutes."]}}